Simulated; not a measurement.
{"formula": "CdC2H3PO3·H2O", "space_group": "Pmn2_1", "property": "effective masses", "method": {"name": "r²SCAN+rVV10 without spin–orbit coupling or phonons, as the bare bands' conductivity masses, averaged over each edge's carriers at 300 K", "program": "The DFT code and BoltzTraP2 26.3.1", "known_error": "We have no test on bands as narrow as its holes', whose masses depend strongly on the functional, and whose real carriers often hop as small polarons, while in our tests the electrons' masses of 12 semiconductors were 8% off HSE06's."}, "notes": ["The layers lie in the ac plane.", "A carrier's mass is the harmonic mean over directions.", "The distance to the next band is the least at one k-point, among the states within 0.1 eV of the edge.", "Coordinates of k are in the reciprocal axes of the conventional cell.", "The remaining notes are on the crystal's structure and ground state.", "The gap in r²SCAN+rVV10 is typically 20 to 30% too narrow, by our tests."], "caution": "The crystal's structure or ground state is in some doubt; see the notes after the results.", "structure": {"cell": {"a": 5.8, "b": 8.842, "c": 5.05}, "sites": [["Cd", "2a", 0, 0.039, 0], ["H", "2a", 0, 0.407, 0.2966], ["H", "2a", 0, 0.5965, 0.1406], ["H", "2a", 0, 0.5283, 0.7352], ["H", "4b", 0.1333, 0.2013, 0.5482], ["C", "2a", 0, 0.5289, 0.3195], ["C", "2a", 0, 0.5958, 0.5556], ["P", "2a", 0, 0.7972, 0.5768], ["O", "2a", 0, 0.2094, 0.6662], ["O", "2a", 0, 0.8567, 0.2966], ["O", "4b", 0.2129, 0.8517, 0.7371]], "relaxed_in": "r²SCAN+rVV10", "starting_structure": "a measured one from the Crystallography Open Database"}, "values": {"electron_mass_mₑ": 1.4, "electron_masses_by_direction_mₑ": {"along a": 0.86, "along c": 1.1, "along b": 36}, "electron_mass_within_layers_mₑ": 0.97, "electron_density_of_states_mass_mₑ": 2.1, "effective_density_of_conduction_states_at_300_K_per_cm3": 7.8e+19, "conduction_bottom_at": "Γ", "distance_to_the_next_conduction_band_eV": 0.0, "hole_mass_mₑ": 3.2, "hole_masses_by_direction_mₑ": {"along a": 2.2, "along c": 2.2, "along b": 24}, "hole_mass_within_layers_mₑ": 2.2, "hole_density_of_states_mass_mₑ": 3.3, "effective_density_of_valence_states_at_300_K_per_cm3": 1.5e+20, "valence_top_at": "zone-boundary point k = (0, 0.5, 0)", "distance_to_the_next_valence_band_eV": 0.1}, "ground_state": {"method": "r²SCAN+rVV10", "program": "dft", "energy_above_hull_meV_per_atom": 140, "magnetic_order": "none"}, "notes_on_the_results": {"notes": ["The remaining notes are on the crystal's structure and ground state.", "The crystal's relaxation moved far from the starting structure.", "Its volume ends 10% smaller and its cell's b ends 10% shorter than in the measured structure from which it began. The calculation leaves out thermal and zero-point expansion."]}, "run_times": {"this_property": ["r²SCAN+rVV10 single point with band energies, 5 runs (26 atoms, 36 k-points): from 10 s (bands at 48 k-points) to 33 s (bands at 320 k-points) on 16 vCPUs (AMD EPYC), summing to 1.9 min.", "BoltzTraP2, band interpolation and Boltzmann transport (26 atoms, 5 bands, 434 irreducible k-points): 7 s on 4 vCPUs (AMD EPYC).", "Together these used 30 vCPU-minutes."]}}